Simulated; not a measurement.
{"formula": "C26H34Br4Ru2", "space_group": "P-1", "property": "orbital make-up of the electronic states", "method": {"name": "r²SCAN+rVV10, with Löwdin's projections of the states", "program": "our DFT code", "known_error": "In our tests on 61 crystals, our DFT code and VASP agreed within 0.05 eV on a centre and 1 point on a share nine times in ten, but another choice of orbitals often changes a share by 10 to 60% of itself, and typically moves a centre by 0.1 eV, or by 0.3 for an early metal's d and 0.7 for a metal's p."}, "notes": ["Our DFT code projects the states on free atoms' orbitals, made orthogonal by Löwdin's method, and our own script averages over energy, so counts and shares are approximate.", "A shell's centre is the mean energy of the middle 80% of its filled states, over all its element's atoms, and its marks are the means around their 10% and 90% points. Its count includes its share of the bonds, so a formally empty shell has one too.", "Energies are from the valence-band top, and states are counted down to −12 eV, or −17 for C 2p and Br 4p. A shell may have gaps between its marks, so its centre is a mean and needn't be a level. Weight in a distant band can pull a mark far out, and the centre too.", "The shares of the highest filled and the lowest empty state are means over any states that are degenerate with them. Those within 0.3 eV can differ, since a flatter band nearby can outweigh that state.", "The rest of the states lies in shells that aren't named, such as most elements' outer s, or in no orbital, as between the atoms. Most metals' empty p shells aren't projected on, so their neighbours' counts and shares take in part of that weight.", "These states are calculated without spin–orbit coupling, which would split Br 4p.", "The remaining notes are on the crystal's structure and ground state.", "In a crystal of molecules, the gap in r²SCAN+rVV10 was typically 35 to 45% narrower than by G₀W₀ in our tests."], "values": {"filled_shells": {"Ru 4d": {"electrons_per_atom": 6.7, "centre_eV": -1.66, "lower_mark_eV": -4.6, "upper_mark_eV": -0.1}, "C 2p": {"electrons_per_atom": 3.1, "centre_eV": null, "lower_mark_eV": null, "upper_mark_eV": -2.4}, "H 1s": {"electrons_per_atom": 0.7, "centre_eV": -5.54, "lower_mark_eV": -9.7, "upper_mark_eV": -3.2}, "Br 4p": {"electrons_per_atom": 5.4, "centre_eV": -1.95, "lower_mark_eV": -3.7, "upper_mark_eV": -0.2}}, "shares_within_0.3_eV_of_the_valence_band_top_percent": {"Ru 4d": 47, "Br 4p": 37, "C 2p": 14, "H 1s": 1, "the rest": 1}, "shares_within_0.3_eV_of_the_conduction_band_bottom_percent": {"Ru 4d": 54, "C 2p": 24, "Br 4p": 14, "H 1s": 2, "the rest": 6}, "shares_of_the_highest_filled_state_percent": {"Ru 4d": 49, "Br 4p": 39, "C 2p": 10, "H 1s": 1, "the rest": 1}, "shares_of_the_lowest_empty_state_percent": {"Ru 4d": 55, "C 2p": 24, "Br 4p": 13, "H 1s": 2, "the rest": 6}}, "structure": {"cell": {"a": 8.328, "b": 8.542, "c": 9.802, "alpha": 103.05, "beta": 97.34, "gamma": 99.91}, "sites": [["Ru", "2i", 0.2116, 0.0993, 0.119], ["C", "2i", 0.0123, 0.6003, 0.4059], ["C", "2i", 0.1065, 0.5453, 0.6306], ["C", "2i", 0.1184, 0.6453, 0.5365], ["C", "2i", 0.2184, 0.3625, 0.1709], ["C", "2i", 0.2435, 0.0802, 0.4984], ["C", "2i", 0.2444, 0.3082, 0.2974], ["C", "2i", 0.2836, 0.3779, 0.9299], ["C", "2i", 0.3167, 0.3278, 0.0653], ["C", "2i", 0.3705, 0.2215, 0.3239], ["C", "2i", 0.4001, 0.1686, 0.4598], ["C", "2i", 0.4424, 0.2366, 0.0887], ["C", "2i", 0.4684, 0.1857, 0.2157], ["C", "2i", 0.4863, 0.3195, 0.5802], ["H", "2i", 0.0241, 0.6782, 0.3327], ["H", "2i", 0.1144, 0.4195, 0.1502], ["H", "2i", 0.1877, 0.5829, 0.7333], ["H", "2i", 0.1535, 0.1589, 0.5139], ["H", "2i", 0.1508, 0.3652, 0.8966], ["H", "2i", 0.185, 0.9687, 0.4159], ["H", "2i", 0.1587, 0.325, 0.371], ["H", "2i", 0.2092, 0.7597, 0.5654], ["H", "2i", 0.2741, 0.0482, 0.5991], ["H", "2i", 0.3422, 0.5075, 0.948], ["H", "2i", 0.3327, 0.3051, 0.8449], ["H", "2i", 0.4015, 0.4025, 0.6045], ["H", "2i", 0.4053, 0.6123, 0.4482], ["H", "2i", 0.4848, 0.0839, 0.4436], ["H", "2i", 0.4434, 0.8926, 0.7737], ["H", "2i", 0.4723, 0.718, 0.3241], ["H", "2i", 0.5131, 0.1996, 0.0056], ["Br", "2i", 0.0947, 0.9739, 0.8525], ["Br", "2i", 0.2299, 0.8069, 0.1332]], "relaxed_in": "r²SCAN+rVV10", "starting_structure": "a measured one from the Crystallography Open Database"}, "ground_state": {"method": "r²SCAN+rVV10", "program": "our DFT code", "energy_above_hull_meV_per_atom": 81, "magnetic_order": "none"}, "notes_on_the_results": {"notes": ["Part of C 2p lies far down, among the s bands, which pull its lower mark down to −11.4 eV, and can pull its centre too, which comes out at −5.65 eV, so neither is given as a value.", "The remaining notes are on the crystal's structure and ground state.", "Its volume ends 6% smaller than in the measured structure from which it began. The calculation leaves out thermal and zero-point expansion."]}, "run_times": {"this_property": ["Our DFT code, r²SCAN+rVV10 single point with density of states (66 atoms, 3×3×3 k-mesh, 294-point k-mesh for the density of states): 86 s on 16 vCPUs (AMD EPYC)."]}}